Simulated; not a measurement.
{"formula": "Mg2Co5SiB2", "space_group": "P4/mbm", "property": "orbital make-up of the electronic states", "method": {"name": "r²SCAN, with Löwdin's projections of the states", "program": "our DFT code", "known_error": "In our tests on 61 crystals, our DFT code and VASP agreed within 0.05 eV on a centre and 1 point on a share nine times in ten, but another choice of orbitals often changes a share by 10 to 60% of itself, and typically moves a centre by 0.1 eV, or by 0.3 for an early metal's d and 0.7 for a metal's p."}, "notes": ["Our DFT code projects the states on free atoms' orbitals, made orthogonal by Löwdin's method, and our own script averages over energy, so counts and shares are approximate.", "A shell's centre is the mean energy of the middle 80% of its filled states, over all its element's atoms, and its marks are the means around their 10% and 90% points. Its count includes its share of the bonds, so a formally empty shell has one too.", "Energies are from the Fermi level, and states are counted down to −12 eV, or −17 for Si 3p and B 2p. A shell may have gaps between its marks, so its centre is a mean and needn't be a level. Weight in a distant band can pull a mark far out, and the centre too.", "Densities of states are of both spins, and are converged to about 5%, except beside narrow peaks and in dips. Those at the Fermi level are averaged over about 0.1 eV, so beside a steep edge they take in its tail.", "The rest of the states lies in shells that aren't named, such as most elements' outer s, or in no orbital, as between the atoms. Most metals' empty p shells aren't projected on, so their neighbours' counts and shares take in part of that weight."], "structure": {"cell": {"a": 8.645, "c": 2.72}, "sites": [["Mg", "4g", 0.1755, 0.6755, 0], ["Co", "2c", 0, 0.5, 0.5], ["Co", "8j", 0.0689, 0.2133, 0.5], ["Si", "2a", 0, 0, 0], ["B", "4g", 0.3768, 0.8768, 0]], "relaxed_in": "r²SCAN", "starting_structure": "a calculated one from the Alexandria database"}, "values": {"filled_shells": {"Co 3d": {"electrons_per_atom": 8.0, "centre_eV": -1.99, "lower_mark_eV": -4.4, "upper_mark_eV": -0.8}, "Si 3p": {"electrons_per_atom": 3.1, "centre_eV": -4.59, "lower_mark_eV": -8.1, "upper_mark_eV": -2.0}, "B 2p": {"electrons_per_atom": 2.8, "centre_eV": -4.48, "lower_mark_eV": -7.1, "upper_mark_eV": -2.0}}, "states_at_the_fermi_level_per_eV_per_atom": 0.22, "mean_states_per_eV_per_atom_in_ranges_from_the_fermi_level": {"−1.5 to 0 eV": 1.22, "−0.3 to 0 eV": 0.26, "0 to 0.3 eV": 0.25, "0 to 1.5 eV": 0.42}, "shares_at_the_fermi_level_percent": {"Co 3d": 76, "B 2p": 6, "Si 3p": 3, "the rest": 15}, "states_at_the_fermi_level_per_eV_per_atom_of_its_element": {"Co 3d": 0.33, "Si 3p": 0.072, "B 2p": 0.071}}, "ground_state": {"method": "r²SCAN", "program": "our DFT code", "energy_above_hull_meV_per_atom": 0, "magnetic_order": "none"}, "notes_on_the_results": {"notes": ["Within 1.5 eV of the Fermi level the density of states, per eV and atom and averaged over about 0.1 eV, is highest (2.27) at −1.25 eV. It stays above half of that from −1.78 to −0.63 eV, which reaches beyond those 1.5 eV. Within 1.5 eV of the Fermi level it is lowest (0.22) at the Fermi level."]}, "run_times": {"this_property": ["Our DFT code, r²SCAN single point with density of states (20 atoms, 208 k-points, 1,536-point k-mesh for the density of states): 34 s on 16 vCPUs (AMD EPYC)."]}}